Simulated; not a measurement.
{"formula": "PdCu4Ag", "space_group": "Cmmm", "property": "relaxed structure and formation energy", "method": {"name": "r²SCAN", "program": "dft", "known_error": "On alloys and other crystals with few anions or none in our tests, it missed measured formation enthalpies by 0.05 eV per atom and volumes by 1.5% on average. Its competing phases and elements may have used any of our builds. Put on one zero, their energies agreed within 0.13 meV per atom in nine of ten, but about one magnetic run in fifty ended in another state."}, "notes": ["The hull is built from a list of measured and predicted phases of these elements, in the same method. Most of those were relaxed by a learned potential and then loosely by DFT, which in a few left the potential's cell as it was.", "In our tests the cohesive energies of 22 transition metals missed by 0.4 eV per atom on average, and a compound carries its elements' errors in proportion.", "The states at the Fermi level are averaged over about 0.1 eV.", "A label such as Cu1 counts that element's sites, in the structure's order.", "The formation energy is relative to fcc Pd (ferromagnetic in r²SCAN, unlike the real metal; the moments lower that metal by about 10 meV per Pd atom), fcc Cu and fcc Ag.", "Our list of phases has no other structure of this formula, so none was compared."], "caution": "Some of these results are doubtful; see the notes after them.", "structure": {"cell": {"a": 3.881, "b": 10.372, "c": 3.878}, "sites": [["Pd", "2a", 0, 0, 0], ["Cu", "4i", 0, 0.3237, 0], ["Cu", "4j", 0, 0.1752, 0.5], ["Ag", "2c", 0.5, 0, 0.5]], "relaxed_in": "r²SCAN", "before_relaxation": {"source": "a calculated one from the Alexandria database", "space_group": "Cmmm", "cell": {"a": 4.231, "b": 9.082, "c": 4.232}, "sites": [["Pd", "2a", 0, 0, 0], ["Cu", "4i", 0, 0.3206, 0], ["Cu", "4j", 0, 0.1768, 0.5], ["Ag", "2c", 0.5, 0, 0.5]]}}, "values": {"formation_energy_eV_per_atom": -0.01, "energy_above_hull_meV_per_atom": 58, "cohesive_energy_eV_per_atom": 3.77, "band_gap_eV": 0.0, "states_at_fermi_level_per_eV_per_atom": 0.28, "unenhanced_sommerfeld_coefficient_mJ_per_K2_per_mol_of_atoms": 0.65, "density_g_per_cm3": 9.97, "volume_Å3_per_atom": 13.01, "magnetic_order": "none", "dimensions_of_bonding": 3, "is_polar": false, "nearest_neighbours_Å": {"Cu–Cu": 2.47, "Cu–Ag": 2.66, "Pd–Cu": 2.66}, "neighbours": {"Pd": "8 Cu (4 at 2.66 and 4 at 2.67 Å) and 4 Ag at 2.74 Å [cuboctahedron]", "Cu1": "8 Cu (2 at 2.47, 2 at 2.48 and 4 at 2.74 Å), 2 Ag at 2.66 Å and 2 Pd at 2.67 Å [cuboctahedron]", "Cu2": "8 Cu (4 at 2.48 and 4 at 2.74 Å), 2 Pd at 2.66 Å and 2 Ag at 2.66 Å [cuboctahedron]", "Ag": "8 Cu at 2.66 Å and 4 Pd at 2.74 Å [cuboctahedron]"}, "shortest_distances_of_other_pairs_Å": {"Pd–Pd": 3.88, "Ag–Ag": 3.88}, "lowest_mixture_of_other_formulas": [{"formula": "PdCu3", "space_group": "P4/mmm", "share_of_atoms": 0.667, "formation_energy_eV_per_atom": -0.102, "structure_is_from": "the Materials Project"}, {"formula": "Ag", "share_of_atoms": 0.167}, {"formula": "Cu", "share_of_atoms": 0.167}], "energy_above_that_mixture_meV_per_atom": 58}, "notes_on_the_results": {"notes": ["DFT reaches this structure both by itself and after a learned potential has taken the relaxation's first steps. No distortion of lower symmetry was looked for, except any that an order of spins or orbitals brings, so the crystal may be unstable against one.", "The crystal's relaxation moved far from the starting structure.", "No lower state came from starting with parallel or opposed spins."]}, "run_times": {"relaxation_and_ground_state": ["The learned potential PET-MAD, first guess at the structure, which DFT may not use (6 atoms): 15 s on 4 vCPUs (Intel Xeon).", "r²SCAN single point, 20 runs: from 7 s (6 atoms, 120 k-points, spin-polarised) to 38 s (12 atoms, 200 k-points, spin-polarised, light settings) on 4 vCPUs (Intel Xeon), summing to 6.1 min.", "r²SCAN single point, 6 runs (12 atoms, spin-polarised, light settings): from 12 s (320 k-points) to 24 s (270 k-points) on 16 vCPUs (Intel Xeon), summing to 1.9 min.", "r²SCAN relaxation, 5 runs (6 atoms): from 7 s (200 k-points, 2 steps) to 53 s (480 k-points, 7 steps) on 4 vCPUs (Intel Xeon), summing to 2.2 min.", "r²SCAN relaxation, 2 runs (6 atoms): 10 s (1,200 k-points, 4 steps) and 17 s (1,120 k-points, 7 steps) on 16 vCPUs (Intel Xeon).", "r²SCAN single point with band energies (6 atoms, 576 k-points, bands at 462 k-points): 16 s on 16 vCPUs (Intel Xeon).", "Together these used 75 vCPU-minutes."]}}